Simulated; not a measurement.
{"formula": "S4I2O15", "space_group": "P1", "property": "point defect", "of": {"defect": "O vacancy", "site": ["O", "1a", 0.7731, 0.7573, 0.9732]}, "method": {"name": "r²SCAN+rVV10 supercell at one k-point, searched from several starting structures in PBEsol, corrected for its size, and set against HSE06's band edges", "program": "VASP 6.6.1, with our DFT code for the band edges and the permittivity, and pydefect 0.10.1 for the correction", "known_error": "Seven anion vacancies' levels were 0.6 eV from measured ones on average; formation energies were 0.5 eV off for Schottky and Frenkel pairs, nearly all in halides, and a like calculation of neutral oxygen vacancies was 0.8 eV off."}, "notes": ["Only the nearest neighbours are listed, so longer bonds may be left out.", "The remaining notes are on the crystal's structure and ground state.", "The gap in r²SCAN+rVV10 is typically 20 to 30% too narrow, by our tests."], "caution": "Some of these results are doubtful; see the notes after them.", "structure": {"cell": {"a": 5.309, "b": 6.693, "c": 8.983, "alpha": 96.04, "beta": 94.38, "gamma": 109.51}, "sites": [["S", "1a", 0, 0, 0], ["S", "1a", 0.162, 0.5359, 0.6264], ["S", "1a", 0.5729, 0.0429, 0.402], ["S", "1a", 0.815, 0.558, 0.046], ["I", "1a", 0.2999, 0.0287, 0.7165], ["I", "1a", 0.4944, 0.5532, 0.3293], ["O", "1a", 0.0551, 0.0684, 0.1579], ["O", "1a", 0.0734, 0.5507, 0.0235], ["O", "1a", 0.1487, 0.5391, 0.4578], ["O", "1a", 0.2467, 0.9646, 0.9402], ["O", "1a", 0.2985, 0.3954, 0.6731], ["O", "1a", 0.3236, 0.0275, 0.4791], ["O", "1a", 0.3864, 0.7648, 0.696], ["O", "1a", 0.4686, 0.8293, 0.2814], ["O", "1a", 0.5711, 0.3879, -0.0082], ["O", "1a", 0.6168, 0.2099, 0.3071], ["O", "1a", 0.7731, 0.7573, 0.9732], ["O", "1a", 0.7922, 0.0402, 0.5029], ["O", "1a", 0.8282, 0.6293, 0.2189], ["O", "1a", 0.8826, 0.1057, 0.9005], ["O", "1a", 0.9072, 0.5212, 0.674]], "relaxed_in": "r²SCAN+rVV10", "starting_structure": "a calculated one from the Materials Project"}, "values": {"stable_charges": null, "transition_levels": null, "formation_energy_with_fermi_level_at_valence_band_top_eV": null, "formation_energy_with_fermi_level_in_mid_gap_eV": null}, "ground_state": {"method": "r²SCAN+rVV10", "program": "our DFT code", "energy_above_hull_meV_per_atom": 0, "magnetic_order": "none"}, "notes_on_the_results": {"notes": ["Charges from +2 to 0 were calculated, in a supercell of 63 atoms whose images lie 9.8 Å apart. There, at one mean-value k-point, away from Γ, VASP relaxed nine defect structures with PBEsol, and then, with r²SCAN+rVV10, the best at each charge that the defect held. A relaxation stops, often at its first step in the second functional, once it is predicted to gain under 4 meV more in the first or 8 meV in the second, and that gain is counted. One that runs out of steps may have up to 50 meV left. The size correction (after Kumagai and Oba) uses a static permittivity of 3.5 to 13.9 by axis. Of two sites it is on the one that is lowest at a charge of +2, by 0.28 eV in PBEsol. Its other charges were started only there, and on another site its levels may differ. Of the 15 sites that O has, only three were calculated.", "The band edges are HSE06's, by our DFT code, 3.7 eV apart. Aligned by the mean electrostatic potential, HSE06's valence-band top lies 0.67 eV below r²SCAN+rVV10's, and its conduction-band bottom 0.40 eV above r²SCAN+rVV10's, whose gap is 2.67 eV with the supercell's settings. These values leave out spin–orbit coupling, which hardly changes the ground state's gap. Unless it is said below, a deep level stays put while those edges move, so its depth changes by that edge's shift.", "The defect's levels aren't settled, since at a charge of +2 the whole cell rearranged. Started from the same rearrangement, the perfect supercell gains nothing that matters in PBEsol, so the rearrangement is the defect's own, and reaches too far for this cell.", "The study goes on without counting those runs of the defect, so none of the numbers below is settled. That leaves no calculated state at a charge of +2, though one there may be stable. It may lie far lower, so any formation energy below may be far too high, and any charge beyond those that were calculated is a guess. As the Fermi level rises through the gap, the defect's charge goes from +1 to 0. (+1/0) lies 0.94 eV above the valence-band top and 2.80 eV below the conduction-band bottom.", "At a charge of +1, with one unpaired electron and 66% of the atoms' spin on one I, one O atom nearby moves 1.2 Å, and then has 1 S at 1.48 Å, while 3 other O atoms move 0.8 to 0.9 Å. At a charge of 0, its 2 nearest S (at first 1.62 to 1.65 Å away) move about 0.2 Å inwards.", "Formation energy, not settled: 1.93 eV with the Fermi level in mid-gap (0.99 eV at the valence-band top and 1.93 eV at the conduction-band bottom), with a chemical potential, counted from the element at 0 K, of −0.29 eV for O, in equilibrium with solid S₅I₂O₁₈ from the Materials Project and solid S₂I₂O₁₁ from the Materials Project. By these energies the crystal can't form from I₂ and O₂ at 1000 K and 1 bar (−1.06 eV for I and −1.10 eV for O), so the growth that needs the least of those gases is taken, whether or not it is the best.", "At a charge of +1 the defect can capture an electron from the conduction-band bottom, which frees 2.80 eV. Its luminescence isn't settled, since its levels aren't, so these numbers are only for information. The atoms then move, by 15.9 amu^½ Å in mass-weighted distance, and give 2.14 eV to phonons, so the emission peaks at 0.66 eV. Of that relaxation, 0.30 eV is the correction for the cell's size, mostly for the ions' polarisation beyond it. The motion and its forces are only those within the cell. By the forces that set off that motion, the phonons' mean energy is 36 meV, and so the Huang–Rhys factor is 59. That makes the band 0.66 eV wide at half its height in the cold, and 0.84 eV at 300 K. The two states' parabolas cross 0.05 eV up, which is the classical barrier to capture without light. Any error in HSE06's gap passes into these energies.", "It didn't settle on every site, so a lower one may have been missed. No run was made at a negative charge, since the search stops where PBEsol shows no level of the defect's own for more electrons, so such a state isn't ruled out.", "These further numbers aren't settled. A state at a charge of +2 isn't counted, since the whole cell rearranged. If it is counted, then by r²SCAN+rVV10's own states, at +2, +1 and 0, (+2/0) lies 1.20 eV above the valence-band top."]}, "run_times": {"this_property": ["Our DFT code, r²SCAN single point (21 atoms, 40 k-points): 27 s on 4 vCPUs (AMD EPYC).", "Our DFT code, r²SCAN single point (21 atoms, 140 k-points): 22 s on 16 vCPUs (AMD EPYC).", "Our DFT code, r²SCAN single point with band energies, 2 runs (21 atoms, 40 k-points): 13 s (bands at 29 k-points) and 17 s (bands at 102 k-points) on 16 vCPUs (AMD EPYC).", "Our DFT code, HSE06 single point with band energies (21 atoms, 40 k-points, bands at 3 k-points): 3.5 min on 16 vCPUs (AMD EPYC).", "Our DFT code, r²SCAN single point with band energies (21 atoms, 72 k-points, bands at 4 k-points): 13 s on 16 vCPUs (AMD EPYC).", "Our DFT code, r²SCAN DFPT Γ-point phonons, permittivity and Born charges with their ground state (21 atoms, 60 k-points, further k-points of its own for the field's response): 1.9 min on 16 vCPUs (AMD EPYC).", "pydefect, finite-size charge corrections, 9 runs: 2 to 4 s each on 4 vCPUs (AMD EPYC), summing to 26 s.", "Its runs, timed or not, include those on the perfect crystal, and any on an element, but not those behind its hull of competing phases."]}}